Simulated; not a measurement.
{"formula": "BaYb2CuO5", "space_group": "Pnma", "property": "permittivity and refractive index", "units": {}, "notes": ["The starting structure is a measured one from the Crystallography Open Database, with 36 atoms in the primitive cell.", "Each ground state has the lowest of a few collinear magnetic orders, which needn't be the real crystal's.", "A method without structure_from relaxed the crystal itself. Its time sums all of its runs on this crystal, with any search of magnetic orders. A method with structure_from starts from that ground state, whose runs its time leaves out, and so does one with relaxed_again_from, which then relaxes the crystal by its own method. Runs on elements and free atoms, which many crystals share, are mostly left out too. Machines differ, so like runs' times can differ severalfold. K-points are counted before symmetry."], "calculated": {"hybrid functionals": [{"method": "B3LYP", "program": "dft", "structure_from": "B3LYP", "calculation": "the dielectric response", "magnetic_order_of_its_ground_state": "ferrimagnetic, undecided", "qualified_as": {"refractive index": "of the electrons alone, at long wavelengths", "birefringence": "of the electrons alone, at long wavelengths; in size"}, "values": {"static permittivity": 19.5, "electronic permittivity": 4.3, "refractive index": 2.07, "birefringence": 0.0677}, "details": {"static permittivity": "a mean over directions, with 17.5 along a, 19.8 along b and 21.1 along c of the calculated Pnma cell", "electronic permittivity": "a mean over directions, with 4.38 along a, 4.4 along b and 4.12 along c of the calculated Pnma cell", "refractive index": "a mean over directions, with 2.09 along a, 2.1 along b and 2.03 along c of the calculated Pnma cell"}, "vCPU_hours": 235, "longest_run": "B3LYP DFPT Γ-point phonons with their ground state (36 atoms, 8 k-points, spin-polarised): 4.1 h on 32 vCPUs (AMD EPYC)"}]}, "without_a_value": [{"methods": ["the dielectric response, on r²SCAN", "the dielectric response, on r²SCAN+rVV10"], "why": "It gave no result. The electrons did not reach self-consistency."}, {"methods": ["the dielectric response, on HSE06", "the dielectric response, on HSE06+D3", "the dielectric response, on HSEsol", "the dielectric response, on PBE0"], "why": "It ran, and gave no value of this that we count. Its report says: Permittivity: no result. Its electrons found their state only from a start with a U, so the response's own runs could settle in another."}, {"methods": ["the dielectric response, on r²SCANh"], "why": "It ran, and gave no value of this that we count. Its report says: A magnet's response isn't set up here in r²SCANh, and r²SCAN gave no gap of 0.3 eV or more."}, {"methods": ["the dielectric response, on r²SCAN0"], "why": "Our set-up doesn't run it: It has no ground state to start from. The electrons lost their state as the crystal relaxed in r²SCAN0."}, {"methods": ["the dielectric response, on LDA"], "why": "Our set-up doesn't run it: A permittivity needs an insulator, and this crystal has no gap, or almost none. That goes by its ground state in LDA, and not by the real crystal."}, {"methods": ["the dielectric response, on PBEsol"], "why": "Our set-up doesn't run it: A permittivity needs an insulator, and this crystal has no gap, or almost none. That goes by its ground state in PBEsol, and not by the real crystal."}, {"methods": ["the dielectric response, on RPBE"], "why": "Our set-up doesn't run it: A permittivity needs an insulator, and this crystal has no gap, or almost none. That goes by its ground state in RPBE, and not by the real crystal."}, {"methods": ["the dielectric response, on revPBE"], "why": "Our set-up doesn't run it: A permittivity needs an insulator, and this crystal has no gap, or almost none. That goes by its ground state in revPBE, and not by the real crystal."}, {"methods": ["the dielectric response, on BLYP"], "why": "Our set-up doesn't run it: A permittivity needs an insulator, and this crystal has no gap, or almost none. That goes by its ground state in BLYP, and not by the real crystal."}, {"methods": ["the dielectric response, on revPBE+D3"], "why": "Our set-up doesn't run it: A permittivity needs an insulator, and this crystal has no gap, or almost none. That goes by its ground state in revPBE+D3, and not by the real crystal."}, {"methods": ["the dielectric response, on r²SCAN+D3"], "why": "It ran, and gave no value of this that we count. Its report says: In r²SCAN+D3 the gap is under 0.3 eV."}, {"methods": ["the dielectric response, on r²SCAN+D4"], "why": "It ran, and gave no value of this that we count. Its report says: In r²SCAN+D4 the gap is under 0.3 eV."}, {"methods": ["the dielectric response, on PBE"], "why": "Our set-up doesn't run it: A permittivity needs an insulator, and this crystal has no gap, or almost none. That goes by its ground state in PBE, and not by the real crystal."}, {"methods": ["the dielectric response, on PBE+D3"], "why": "Our set-up doesn't run it: A permittivity needs an insulator, and this crystal has no gap, or almost none. That goes by its ground state in PBE+D3, and not by the real crystal."}, {"methods": ["the dielectric response, on r²SCAN+U"], "why": "It gave no result. The electrons, or their response, did not reach self-consistency."}]}